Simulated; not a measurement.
{"what": "Modifying a surface, as before an etch: added Cl, on bare W(110)", "coverage": "4 Cl atoms in the cell, which is 4.7 per nm², or 1/3 for each (1×1) cell of the unreconstructed face", "series": "The coverage changes, through 1, 3, 4, 6, 9 and 12 in the cell.", "method": "Plane-wave PAW DFT in our DFT code, with a smooth cutoff centred on 570 eV, a shifted 4×4 mesh, a dipole correction, and Gaussian smearing of 0.2 eV, extrapolated to zero. Slabs and gases were relaxed in r²SCAN+rVV10. RPBE and rev-vdW-DF2 are single points on the r²SCAN+rVV10 structures and lattice, and of those only rev-vdW-DF2 has dispersion. The cell keeps the untreated lattice, so a modified layer can be strained. Energies have no zero-point, thermal or spin–orbit terms, and none is a barrier. Each slab's energy had a search for lower electronic states, spin-polarised ones included. Each gas is the lowest of a few shapes, in each functional's own lowest spin, which needn't be the measured ground state.", "starting_surface": "W₆₀, over 84.8 Å². The slab was cut from the bulk crystal, with 5 atomic layers. The lowest 2 are held at the bulk's places.", "search": "Basin hopping with short anneals, on the learned potentials PET-MAD-XS and PET-MAD-S (1.6), which have no spin, tried 8,152 structures, with the added atoms on the surface, in its bonds and beneath it. The lowest structures with other added elements were also tried here, first on a learned potential. The surface's own atoms could move, but none was added or lost. A structure didn't count if a molecule had come off, if two like added atoms had bonded, if one lay among the held atoms, or if it stood over 6 Å above the starting top. DFT calculated 15 of them and relaxed 4, with PET-MAD-S choosing the optimiser's steps. DFT ranked them without spin, apart from the few that had a search for lower states. The lowest in this cell needn't be the real surface's form, nor one that it can reach.", "known_errors": "This kind's check against measurements passed for structures, and missed for energies and levels. In r²SCAN+rVV10, 25 bond lengths of adatoms on metals, Si and Ge were off by a mean 1.3% (0.03 Å), and the commonest site was right in all 30 layers, though for I on Ni(100) the lowest structure was a rebuilt one, and not the measured overlayer. It overbound H, O, Cl and I on metals by a mean 12% of the bond to the free atom (0.41 eV in 14 cases, against a mark of 8%), and by 28% in the four with a halogen. On those 14, rev-vdW-DF2 erred by 12% and RPBE by 5%. They take the lowest calculated coverage, which can be below the measured one. In r²SCAN+rVV10, eight changes of a work function, ionisation energy or electron affinity were off by a mean 38% (0.51 eV, against a mark of 25%), and 11 of 12 measured signs were right. The largest error was 87% (2.6 eV), for O on diamond, where the search found a rebuilt layer that the real surface needn't have. Against nine measured enthalpies of reactions among main-group gases, the bare electronic energies were off by a mean 2% (0.16 eV) in r²SCAN+rVV10, 8% in RPBE, 5% in rev-vdW-DF2 and 2% in HSE06. Against four of tungsten's fluorides, which also lack spin–orbit coupling, r²SCAN+rVV10 overbound by a mean 7% (0.9 eV). Removal energies haven't been checked against measurements, and aren't etch rates. They can jump by several eV between coverages, with how well the hole heals. Of about 1,600 whose remaining atoms another calculation also reached, a fifth were over 10% lower with the rest in its lowest known form. RPBE's removal energies can be far below the others'. In one test each on Si, TiN and HfO₂, relaxing the slabs in RPBE at its own volume raised them by 1, 5 and 19% (up to 0.65 eV), which closed under a fifth of that difference. A second search, twice as hard and from another seed, ended over 0.05 eV a cell above or below the first in 3 of 78 plain overlayers, and in 33 of 76 rebuilt layers. Those 33 differed by a median 3% of the mean reaction energy (0.04 eV), and four by over 10%. On the same structures and one k-point, VASP differed from our DFT code by a mean 0.7% in both 173 reaction energies (0.01 eV) and 100 removal energies (0.03 eV).", "lowest_structure_in_r²SCAN+rVV10": "The added atoms lie on the surface, and break none of its back bonds.", "reaction_energies_eV (negative is downhill)": [{"reaction": "1/2 Cl₂(g) → Cl(surface)", "mean_from_the_starting_surface": {"r²SCAN+rVV10": -3.07, "RPBE": -2.32, "rev-vdW-DF2": -2.82}, "methods_on_its_sign": "they agree", "mean_from_3_to_4_in_the_cell": {"r²SCAN+rVV10": -3.04, "RPBE": -2.25, "rev-vdW-DF2": -2.78}}, {"reaction": "Cl(g) → Cl(surface)", "mean_from_the_starting_surface": {"r²SCAN+rVV10": -4.38, "RPBE": -3.61, "rev-vdW-DF2": -4.24}, "methods_on_its_sign": "they agree"}, {"reaction": "HCl(g) → Cl(surface) + 1/2 H₂(g)", "mean_from_the_starting_surface": {"r²SCAN+rVV10": -2.11, "RPBE": -1.41, "rev-vdW-DF2": -1.96}, "methods_on_its_sign": "they agree"}], "taking_off_an_atom": {"about": "The energy to take one atom of the surface into the gas, alone or with ligands from within 5 Å. PET-MAD-S ranked up to 12 unlike atoms that have enough within that reach, mostly with only their own and the nearest others, and DFT relaxed what the easiest of those left behind. That had no further search, so each value is an upper bound on its reaction's energy in this cell. A lone atom was taken from a modified site. Bonds and moves are net changes, since a like atom can drop into the hole. Only these products were tried.", "from_this_surface": [{"leaves_as": "W(g)", "its_unpaired_electrons_in_r²SCAN+rVV10": 6, "energy_eV": {"r²SCAN+rVV10": 9.37, "RPBE": 8.49, "rev-vdW-DF2": 9.7}, "methods_on_the_sign": "they agree", "bonds_cut": {"W–W": 6, "W–Cl": 1}, "atoms_tried": 6, "largest_move_of_the_rest_Å": 0.27}, {"leaves_as": "WCl₄(g)", "its_unpaired_electrons_in_r²SCAN+rVV10": 2, "energy_eV": {"r²SCAN+rVV10": 10.48, "RPBE": 7.47, "rev-vdW-DF2": 9.87}, "methods_on_the_sign": "they agree", "bonds_cut": {"W–W": 6, "W–Cl": 10}, "its_ligands": "It had 2 of its 4 ligands, and took 2 from other atoms.", "atoms_tried": 3, "largest_move_of_the_rest_Å": 0.1}], "from_the_starting_surface": [{"leaves_as": "W(g)", "its_unpaired_electrons_in_r²SCAN+rVV10": 6, "energy_eV": {"r²SCAN+rVV10": 10.45, "RPBE": 9.5, "rev-vdW-DF2": 10.59}, "methods_on_the_sign": "they agree", "bonds_cut": {"W–W": 6}, "atoms_tried": 1, "largest_move_of_the_rest_Å": 0.06}]}, "the_modified_layer": {"about": "All in r²SCAN+rVV10, as means over each group. For the surface's own atoms, two numbers are the values before and after the modification. Bonds are judged by distance. A back bond joins two of the starting surface's atoms, other than H and terminal groups, and counts as broken once it's 25% longer or another atom has gone into it. ICOHP (more negative for a stronger covalent bond, and not a bond energy) and the bond order ICOBI come from our DFT code's own, still provisional projection, and compare only between bonds of the same elements. Bader's charges are left out where their basins are in doubt. Löwdin's depend on the projection, and show only trends.", "added_atoms": [{"atoms": "4 Cl, bonded to 3 W", "height_over_those_Å": 1.91, "Bader_charge_e": -0.63, "Löwdin_charge_e": -0.18, "Cl–W": {"length_Å": 2.553, "range_Å": [2.48, 2.61], "ICOHP_eV": -2.21, "ICOBI": 0.31}}], "lowest_and_highest_added_atom_over_the_starting_top_Å": [1.94, 1.94], "mean_distance_to_the_nearest_like_added_atom_Å": {"Cl": 3.67}, "the_surface's_atoms": [{"atoms": "10 W, bonded to 1 Cl of the added atoms", "rise_Å": 0.01, "Bader_charge_e": [-0.07, 0.15], "change_of_Löwdin_charge_e": 0.06, "back_bonds_an_atom": {"before": 6.0, "kept": 6.0}, "kept_back_bonds": {"to": "W", "length_Å": [2.717, 2.723], "ICOHP_eV": [-2.6, -2.5], "ICOBI": [0.621, 0.586]}}, {"atoms": "1 W, bonded to 2 Cl of the added atoms", "rise_Å": 0.12, "Bader_charge_e": [-0.07, 0.24], "change_of_Löwdin_charge_e": 0.09, "back_bonds_an_atom": {"before": 6.0, "kept": 6.0}, "kept_back_bonds": {"to": "W", "length_Å": [2.718, 2.775], "ICOHP_eV": [-2.6, -2.32], "ICOBI": [0.621, 0.549]}}], "broken_back_bonds_in_the_cell": 0}, "levels_eV": {"work_function_before_and_after": {"r²SCAN+rVV10": [4.93, 4.4], "RPBE": [4.64, 4.19], "rev-vdW-DF2": [5.0, 4.51]}, "its_change": {"r²SCAN+rVV10": -0.53, "RPBE": -0.45, "rev-vdW-DF2": -0.49}}, "other_structures": {"others_that_r²SCAN+rVV10_relaxed_to_within_0.01_to_0.2_eV_a_cell": 3}, "structure": {"about": "Relaxed in r²SCAN+rVV10, in Cartesian Å, and without its 36 deepest atoms.", "cell": [[10.485, 0.0, 0.0], [-3.813, 8.088, 0.0], [0.0, 0.0, 28.0]], "added": ["Cl -1.51 3.41 12.82", "Cl 5.95 1.99 12.82", "Cl 3.01 4.70 12.81", "Cl -1.72 7.41 12.81"], "others": ["W 7.11 3.45 10.99", "W 1.43 0.75 10.90", "W 2.32 6.12 10.90", "W 7.58 6.09 10.90", "W 4.77 4.76 10.90", "W -0.92 1.96 10.89", "W 6.69 0.61 10.89", "W 1.97 3.33 10.89", "W -0.01 7.34 10.89", "W 5.23 7.44 10.85", "W -0.48 4.68 10.85", "W 4.32 2.00 10.85", "W 8.09 1.37 8.73", "W 5.71 2.70 8.72", "W -1.91 4.05 8.72", "W -1.42 6.74 8.72", "W 3.33 4.04 8.72", "W -3.81 8.09 8.71", "W 3.81 6.74 8.71", "W 6.20 5.38 8.70", "W 2.84 1.34 8.70", "W 0.97 5.40 8.70", "W 1.44 8.09 8.70", "W 0.47 2.68 8.70"]}, "run_times": ["r²SCAN+rVV10 relaxation of the starting surface in our DFT code, with other functionals' single points (60 atoms): 1,754 s on 16 vCPUs (AMD EPYC).", "r²SCAN+rVV10 relaxations of a gas in our DFT code, with other functionals' single points, 6 runs (1 to 5 atoms): 29 to 655 s each on 8 vCPUs (AMD EPYC).", "relaxations with the treatment undone, on the learned potential PET-MAD-S (1.6): 19 s on 32 vCPUs (AMD EPYC).", "r²SCAN+rVV10 relaxations of the surfaces that products leave behind, in our DFT code, with other functionals' single points, 2 runs (59 to 63 atoms): 633 to 1,345 s each on 32 vCPUs (AMD EPYC).", "basin hopping on the learned potentials PET-MAD-XS and PET-MAD-S (1.6), 2 runs (64 atoms): 534 to 675 s each on 16 vCPUs (AMD EPYC).", "r²SCAN+rVV10 relaxations of a coverage's candidates in our DFT code, with other functionals' single points (64 atoms): 1,547 s on 32 vCPUs (AMD EPYC).", "relaxations with a learned potential, and not DFT (64 atoms): 1 s on one shared H100."]}